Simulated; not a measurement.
{"material": "amorphous SiO₂/largely crystalline HfO₂ with an oxide layer of 75% Be and 25% Ga", "family": "dipole layers between amorphous silica and largely crystalline hafnia", "design": {"dopant": "Ga", "codopant": "Be", "share": 75}, "added_cations_1e14_per_cm2": {"Be": 5.44, "Ga": 1.81}, "method": "Learned potentials made this structure. NEP89 quenched the two films, and PET-MAD relaxed them, and then, with every mass set to 25 u, melted the middle of the stack at 5000 K, held it at 3200 K for 4.5 ps, cooled it to 1400 K in 9 ps and then to 100 K, and relaxed it. r²SCAN at 500 eV (PAW, Γ point, dipole correction) then relaxed it for up to 12 steps, towards 0.12 eV/Å. Atoms tagged 0 stayed where the potentials put them, and those tagged 2 moved as one body. The undoped stacks' and crystalline oxides' values were calculated beforehand in the DFT code, with the same PAW files. A threshold shift is the vacuum step of a blank, which is the same stack with a layer of HfO₂, less this stack's.", "check_against_measurements": "This method missed its check: for six elements, differences between mean shifts were 0.32 V off, where 0.25 was allowed and predicting no change gives 0.44. That supports a large change's direction, and not its size. The other quantities are unchecked. No measured shift was compared for Be. No measured shift was compared for Ga.", "limits": "There is no silicon channel, gate metal or fixed charge, and the layer was put at the interface by hand. The potentials have no explicit long-range electrostatics. PET-MAD's energies favour large dipoles more than r²SCAN's do, so it probably exaggerates differences between layers. The slab's free faces can set its gap. The melt's height is fixed by an assumed volume for each oxide, which the added thickness mostly repeats.", "note": "This is one small glass. Its step scatters from glass to glass by 0.6 to 1.2 V, depending on the layer, so only the mean of many is a prediction. A state's shares are as the DFT code divides it among the atoms, and another division would give other shares.", "zero_of_the_shifts": "The blank only adds HfO₂ to HfO₂, which should shift nothing, yet its vacuum step lies 0.26 ± 0.05 V from that of the stack with no layer, for an unknown cause. So the zero of these shifts is unsure by about that much, and those from the blank were mostly more negative than the measured ones.", "threshold_shift_of_all_cells_V": {"mean": 0.144, "standard_error": 0.078, "cells": 127, "mean_from_the_stack_with_no_layer": 0.412}, "r2SCAN": {"vacuum_step_hafnia_less_silica_eV": -2.139, "slab_gap_eV": 4.112, "highest_filled_state_shares": {"O": 0.96, "Si": 0.04, "Hf": 0.0, "Be": 0.0, "Ga": 0.0}, "lowest_empty_state_shares": {"O": 0.39, "Si": 0.0, "Hf": 0.61, "Be": 0.0, "Ga": 0.0}, "threshold_shift_V": 0.55, "largest_force_left_eV_per_angstrom": 0.079, "dopants": {"Be": {"effective_coordination_number": 3.27, "oxygen_bond_angstrom": 1.575, "share_of_its_oxygens_on_Si": 0.33, "share_of_its_oxygens_on_Hf": 0.6}, "Ga": {"effective_coordination_number": 3.75, "oxygen_bond_angstrom": 1.843, "share_of_its_oxygens_on_Si": 0.38, "share_of_its_oxygens_on_Hf": 0.62}}, "Si_O_Si_bridges": 43, "oxygens_on_one_Si": 10, "O_O_bonds": 0}, "structure_from_the_learned_potentials": {"cell_angstrom": [10.5, 10.5, 28.0], "elements": "O Si O O Si O O O O O O O Si Si O O Si Si O O Si O O O O O O Si Si O Si Si O Si Si Si O Si O O O Si Si O O O O O Si Si O O Si Si O O O O O O Si O O O O Si O O O O Si O O O O Hf O O Hf O O O O O O O Hf O O O O O O Hf O O O O Hf O O O Hf Hf O O Hf Hf O O O O O O O O Hf O Hf O Hf Hf O Hf O Hf O Hf O Hf Hf O Hf O O Hf O Hf Hf O O Hf O Hf O O Be O O O O O Be O Be Be Be Ga Be Ga O", "tags": "11101010001001110000010010011111101100010101111100010010000101001011001012222211221111222121212211221211112221111112122212222121211121212221121111111111111111111", "positions_angstrom": [[2.431, 5.444, 10.21], [2.279, 10.495, 12.913], [8.495, 10.305, 15.037], [10.174, 3.996, 5.319], [5.781, 3.889, 11.597], [6.128, 1.006, 5.797], [5.267, 1.328, 10.067], [4.032, 7.667, 8.42], [0.287, 7.834, 7.635], [8.171, 8.088, 7.984], [8.276, 7.238, 12.244], [9.475, 1.37, 5.71], [5.433, 10.312, 6.691], [3.38, 4.205, 9.65], [10.064, 8.733, 9.957], [6.394, 0.091, 11.969], [9.619, 8.668, 8.385], [2.504, 10.096, 6.953], [2.319, 4.42, 5.697], [2.261, 8.677, 6.151], [0.765, 8.012, 6.09], [6.887, 7.057, 9.997], [1.303, 0.606, 6.58], [10.314, 9.224, 5.48], [0.363, 7.829, 12.297], [5.412, 8.695, 6.374], [7.575, 3.194, 5.621], [5.295, 7.359, 13.692], [4.956, 0.124, 11.156], [4.896, 4.109, 10.239], [6.945, 6.777, 11.565], [7.548, 1.25, 11.653], [10.373, 4.278, 9.899], [4.936, 7.294, 7.116], [4.33, 4.373, 14.138], [1.269, 4.374, 10.754], [6.409, 2.52, 7.923], [6.594, 1.3, 8.984], [6.242, 6.45, 7.563], [2.291, 3.115, 10.292], [8.523, 5.543, 8.543], [0.809, 8.738, 11.025], [10.264, 0.127, 6.364], [7.86, 1.139, 9.991], [0.872, 4.617, 12.288], [4.344, 8.453, 14.361], [5.652, 7.587, 12.167], [4.562, 9.326, 10.275], [9.132, 2.937, 6.027], [0.816, 5.0, 5.951], [6.099, 10.469, 8.174], [2.173, 8.136, 10.388], [6.217, 2.586, 6.298], [9.75, 4.507, 8.417], [0.356, 4.145, 15.237], [9.269, 3.171, 7.631], [0.504, 5.069, 7.549], [4.152, 6.164, 6.24], [0.719, 6.55, 5.387], [2.092, 1.42, 13.631], [3.755, 4.588, 6.47], [4.516, 5.979, 13.951], [2.544, 9.824, 8.545], [3.454, 4.271, 8.034], [1.216, 10.18, 11.698], [7.463, 6.754, 8.556], [4.698, 3.63, 12.774], [6.638, 5.222, 11.873], [3.888, 0.28, 6.55], [4.923, 3.544, 5.972], [3.339, 8.715, 9.435], [9.679, 10.195, 7.827], [9.259, 7.802, 19.033], [2.721, 2.478, 20.661], [10.495, 2.47, 20.856], [4.125, 7.719, 21.151], [2.753, 0.721, 22.612], [8.005, 0.722, 22.612], [10.148, 4.252, 17.239], [5.574, 0.189, 15.42], [10.489, 5.966, 20.86], [7.999, 4.22, 22.627], [8.755, 2.558, 17.065], [3.775, 0.16, 12.27], [1.204, 0.51, 18.48], [3.833, 4.248, 18.806], [9.372, 4.216, 21.151], [2.749, 4.218, 22.622], [0.314, 0.715, 22.671], [1.35, 4.511, 18.312], [2.712, 5.964, 20.664], [1.597, 6.857, 14.536], [7.962, 5.964, 20.666], [7.883, 6.06, 18.571], [7.972, 2.48, 20.666], [10.496, 9.464, 20.852], [3.165, 2.072, 16.655], [3.686, 7.767, 19.113], [1.463, 2.469, 22.244], [8.002, 7.717, 22.617], [0.787, 2.456, 17.183], [5.56, 7.724, 22.681], [5.271, 4.565, 17.261], [4.827, 0.792, 17.082], [6.485, 0.351, 18.261], [9.144, 4.236, 19.032], [4.125, 4.22, 21.151], [6.714, 2.472, 22.248], [5.241, 9.469, 20.859], [6.731, 5.942, 16.79], [8.942, 0.698, 18.933], [2.75, 4.104, 14.447], [6.665, 7.637, 18.961], [6.682, 4.365, 18.747], [6.66, 7.641, 14.571], [0.31, 7.718, 22.676], [2.352, 2.408, 18.504], [5.565, 0.72, 22.674], [9.377, 7.715, 21.148], [5.558, 4.22, 22.68], [2.436, 9.376, 18.612], [4.131, 0.722, 21.147], [2.75, 7.717, 22.619], [6.709, 5.97, 22.251], [5.246, 2.473, 20.858], [7.464, 2.4, 18.565], [5.238, 5.972, 20.865], [2.959, 7.941, 15.571], [2.719, 9.468, 20.663], [2.648, 6.084, 18.517], [7.677, 9.225, 18.581], [7.574, 8.522, 16.596], [1.462, 9.465, 22.243], [1.936, 9.312, 14.062], [7.971, 9.468, 20.664], [10.054, 0.794, 17.188], [0.308, 4.216, 22.677], [9.382, 0.717, 21.146], [6.712, 9.469, 22.245], [1.371, 7.663, 17.941], [3.727, 0.751, 18.959], [1.458, 5.964, 22.248], [3.655, 6.262, 16.764], [1.618, 2.439, 15.2], [9.809, 8.152, 14.414], [3.355, 9.516, 16.847], [9.427, 7.74, 12.976], [10.434, 1.237, 15.141], [5.731, 2.558, 17.459], [8.739, 1.106, 12.7], [5.185, 3.934, 15.395], [10.018, 9.236, 16.961], [10.236, 7.697, 17.729], [9.558, 6.192, 17.206], [7.032, 7.194, 16.016], [0.82, 8.137, 13.834], [9.299, 9.008, 15.566], [6.856, 9.539, 15.096], [9.254, 0.822, 14.113], [1.249, 5.17, 13.951], [6.885, 2.735, 11.714]]}, "structure_after_r2SCAN": {"cell_angstrom": [10.5, 10.5, 28.0], "elements": "O Si O O Si O O O O O O O Si Si O O Si Si O O Si O O O O O O Si Si O Si Si O Si Si Si O Si O O O Si Si O O O O O Si Si O O Si Si O O O O O O Si O O O O Si O O O O Si O O O O Hf O O Hf O O O O O O O Hf O O O O O O Hf O O O O Hf O O O Hf Hf O O Hf Hf O O O O O O O O Hf O Hf O Hf Hf O Hf O Hf O Hf O Hf Hf O Hf O O Hf O Hf Hf O O Hf O Hf O O Be O O O O O Be O Be Be Be Ga Be Ga O", "tags": "11101010001001110000010010011111101100010101111100010010000101001011001012222211221111222121212211221211112221111112122212222121211121212221121111111111111111111", "positions_angstrom": [[2.38, 5.515, 10.129], [2.151, 10.694, 12.821], [8.182, 10.575, 14.931], [10.174, 3.996, 5.319], [5.706, 3.996, 11.601], [6.128, 1.006, 5.797], [5.246, 1.376, 10.037], [4.032, 7.667, 8.42], [0.287, 7.834, 7.635], [8.171, 8.088, 7.984], [8.153, 7.381, 12.244], [9.475, 1.37, 5.71], [5.433, 10.312, 6.691], [3.361, 4.271, 9.639], [10.046, 8.736, 9.95], [6.304, 0.196, 12.008], [9.619, 8.668, 8.385], [2.504, 10.096, 6.953], [2.319, 4.42, 5.697], [2.261, 8.677, 6.151], [0.765, 8.012, 6.09], [6.859, 7.039, 9.983], [1.303, 0.606, 6.58], [10.314, 9.224, 5.48], [0.272, 7.961, 12.291], [5.412, 8.695, 6.374], [7.575, 3.194, 5.621], [5.096, 7.517, 13.543], [4.881, 0.214, 11.142], [4.88, 4.24, 10.221], [6.854, 6.851, 11.557], [7.464, 1.347, 11.628], [10.357, 4.26, 9.892], [4.936, 7.294, 7.116], [4.129, 4.556, 14.03], [1.247, 4.444, 10.723], [6.409, 2.52, 7.923], [6.594, 1.3, 8.984], [6.242, 6.45, 7.563], [2.304, 3.191, 10.346], [8.523, 5.543, 8.543], [0.789, 8.805, 10.996], [10.264, 0.127, 6.364], [7.834, 1.172, 10.006], [0.81, 4.789, 12.224], [4.163, 8.639, 14.204], [5.508, 7.665, 12.025], [4.521, 9.392, 10.289], [9.132, 2.937, 6.027], [0.816, 5.0, 5.951], [6.099, 10.469, 8.174], [2.172, 8.174, 10.43], [6.217, 2.586, 6.298], [9.75, 4.507, 8.417], [0.103, 4.41, 15.089], [9.269, 3.171, 7.631], [0.504, 5.069, 7.549], [4.152, 6.164, 6.24], [0.719, 6.55, 5.387], [1.892, 1.621, 13.518], [3.755, 4.588, 6.47], [4.276, 6.162, 13.803], [2.544, 9.824, 8.545], [3.454, 4.271, 8.034], [1.147, 10.292, 11.587], [7.463, 6.754, 8.556], [4.562, 3.746, 12.726], [6.567, 5.312, 11.961], [3.888, 0.28, 6.55], [4.923, 3.544, 5.972], [3.334, 8.722, 9.436], [9.679, 10.195, 7.827], [8.908, 8.083, 18.896], [2.318, 2.792, 20.514], [10.093, 2.783, 20.709], [3.723, 8.033, 21.005], [2.351, 1.034, 22.466], [7.602, 1.035, 22.466], [9.801, 4.555, 17.05], [5.27, 0.443, 15.303], [10.086, 6.28, 20.714], [7.596, 4.534, 22.48], [8.418, 2.859, 16.889], [3.668, 0.329, 12.223], [0.855, 0.817, 18.349], [3.455, 4.539, 18.689], [8.969, 4.53, 21.005], [2.346, 4.532, 22.475], [-0.088, 1.028, 22.524], [0.981, 4.839, 18.144], [2.31, 6.277, 20.517], [1.382, 7.094, 14.54], [7.56, 6.278, 20.519], [7.529, 6.369, 18.419], [7.569, 2.794, 20.519], [10.093, 9.778, 20.706], [2.847, 2.355, 16.516], [3.309, 8.078, 18.972], [1.06, 2.782, 22.097], [7.599, 8.031, 22.47], [0.458, 2.77, 17.046], [5.158, 8.038, 22.534], [4.93, 4.869, 17.145], [4.515, 1.077, 16.954], [6.144, 0.635, 18.125], [8.775, 4.519, 18.863], [3.722, 4.534, 21.004], [6.311, 2.786, 22.102], [4.839, 9.782, 20.713], [6.403, 6.226, 16.655], [8.586, 1.03, 18.804], [2.548, 4.309, 14.351], [6.318, 7.95, 18.813], [6.311, 4.687, 18.638], [6.452, 7.852, 14.411], [-0.092, 8.031, 22.529], [2.019, 2.723, 18.355], [5.162, 1.034, 22.527], [8.974, 8.029, 21.002], [5.155, 4.534, 22.533], [2.079, 9.678, 18.459], [3.728, 1.036, 21.001], [2.347, 8.031, 22.472], [6.306, 6.283, 22.105], [4.844, 2.787, 20.712], [7.136, 2.732, 18.414], [4.836, 6.286, 20.718], [2.787, 8.212, 15.458], [2.317, 9.781, 20.516], [2.288, 6.383, 18.382], [7.34, 9.525, 18.417], [7.219, 8.796, 16.456], [1.059, 9.778, 22.097], [1.781, 9.535, 13.994], [7.569, 9.781, 20.517], [9.726, 1.108, 17.077], [-0.095, 4.53, 22.531], [8.979, 1.03, 20.999], [6.309, 9.783, 22.099], [1.019, 7.961, 17.801], [3.37, 1.053, 18.818], [1.055, 6.278, 22.101], [3.395, 6.522, 16.677], [1.346, 2.677, 15.055], [9.632, 8.494, 14.326], [3.067, 9.8, 16.722], [9.3, 7.961, 12.913], [10.203, 1.435, 15.047], [5.382, 2.851, 17.381], [8.708, 1.24, 12.6], [4.98, 4.18, 15.306], [9.642, 9.542, 16.89], [9.886, 7.987, 17.592], [9.217, 6.497, 17.044], [6.762, 7.451, 15.868], [0.648, 8.377, 13.808], [9.021, 9.313, 15.452], [6.543, 9.796, 14.911], [9.058, 1.001, 14.039], [1.08, 5.43, 13.865], [6.786, 2.822, 11.697]]}, "run_times": ["melt and quench of 2 cells with the learned potential PET-MAD, 64 runs (161 atoms): 1,880 to 5,848 s each on 4 vCPUs (AMD EPYC, Intel Xeon).", "r²SCAN relaxation, 127 runs (161 atoms): 128 to 845 s each on 16 vCPUs (AMD EPYC, Intel Xeon).", "HSE06 single point, 4 runs (161 atoms): 317 to 617 s each on 16 vCPUs (AMD EPYC)."]}